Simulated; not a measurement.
{"formula": "SrTaO2N", "space_group": "Ama2", "property": "band gap", "method": {"name": "HSE06, without phonons or spin–orbit coupling, but for the values that name the coupling", "program": "dft", "known_error": "In our tests on 25 oxides of early transition metals to which it gave 2 to 4 eV, HSE06 missed the measured gap, mostly an edge of absorption, by 0.4 eV on average, and was usually too wide."}, "notes": ["HSE06's band edges were sought on its k-mesh, at points where the ground state's bands lie at or near their edges, and where its own levels pointed to a narrower gap. So a place that symmetry doesn't fix is usually taken from those bands, and is only rough.", "The change that spin–orbit coupling makes to the gap is from HSE06 made self-consistent with it.", "Coordinates of k are in the reciprocal axes of the conventional cell."], "structure": {"cell": {"a": 8.034, "b": 8.161, "c": 7.97}, "sites": [["Sr", "4b", 0.25, 0.0016, 0], ["Sr", "4b", 0.25, 0.0029, 0.4896], ["Ta", "8c", 0.008, 0.2586, 0.247], ["O", "4a", 0, 0, 0.2614], ["O", "4b", 0.25, 0.2583, 0.7912], ["O", "8c", 0.0375, 0.2571, 0.5025], ["N", "4a", 0, 0, 0.747], ["N", "4b", 0.25, 0.2445, 0.2176]], "relaxed_in": "r²SCAN", "starting_structure": "a calculated one from the Materials Project"}, "values": {"band_gap_eV": 2.13, "gap_type": "indirect", "valence_top_at": "zone-boundary point k = (0, 1, 0)", "conduction_bottom_at": "near k = (0.17, 0, 0)", "least_direct_gap_eV": 2.2, "least_direct_gap_at": "Γ", "band_gap_with_spin_orbit_eV": 2.04, "least_direct_gap_with_spin_orbit_eV": 2.09}, "measured": ["Measured on SrTaO2N (alloy, I4/mcm): band gap 2.11 eV.", "Measured on SrTaO2N (I4/mcm): band gap 2.1 eV.", "Measured on SrTaO2N (perovskite, I4/mcm): optical gap 2.1 eV (powder, from absorption onset wavelength, diffuse reflectance).", "Measured on SrTaO2N (perovskite, I4/mcm): optical gap 2.2 eV (diffuse reflectance).", "Measured on SrTaO2N (I4/mcm): optical gap 2.1 eV (powder, diffuse reflectance onset)."], "ground_state": {"method": "r²SCAN", "program": "dft", "energy_above_hull_meV_per_atom": 0, "band_gap_eV": 1.47, "band_gap_with_spin_orbit_eV": 1.37, "magnetic_order": "none"}, "notes_on_the_results": {"notes": ["The remaining notes are on the crystal's structure and ground state.", "The crystal's relaxation began in space group Pm with 20 atoms in the primitive cell, and ended within 0.03 Å of the higher symmetry of space group Ama2."]}, "run_times": {"this_property": ["HSE06 single point with band energies, 2 runs (20 atoms): 28 s (20 k-points, bands at 2 k-points) and 34 s (60 k-points, bands at 4 k-points) on 16 vCPUs.", "HSE06+SOC single point with band energies (20 atoms, 20 k-points, bands at 2 k-points): 96 s on 32 vCPUs (Intel Xeon).", "Together these used 68 vCPU-minutes."]}}